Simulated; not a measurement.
{"series": "Loss of Cl from AlClₙ(NH2)₃₋ₙ as a radical, in the gas", "what_changes": "the number of Cl ligands, n", "about": "These values are gathered from the members' own records, and the series may have further members that aren't given here. A pair of members is compared in the methods that have both. The methods disagree on it if two put it in opposite orders, each by more than any stated margin, and it's otherwise too close to tell if one is within that margin. Signs are counted likewise. A percentage is null where the mean size is within the margin. Agreement between methods doesn't show that they're right.", "quantities": [{"quantity": "the reaction's enthalpy at 298 K, in kJ/mol", "methods_and_checks": ["Single points, in Gaussian bases, on PBE0-D3(BJ) structures, with shared vibrational and spin–orbit terms. CCSD(T) is in a triple-zeta basis, with MP2's correction to quadruple zeta. A member may never have been made. The check that follows covers only the members that are marked as within it. On 36 measured main-group bond enthalpies (nearly all to H, halogens or alkyls, and none of them to Ga or In), ωB97M-V is off by a mean of 10 kJ/mol (3.1%), and passes the marks that were set beforehand."], "members": [{"member": "AlCl(NH2)2", "ωB97M-V": 522.1, "PBE0-D3(BJ)": 497.8, "r²SCAN-D4": 502.3, "ωB97M(2)": 508.3, "CCSD(T)": 505.9}, {"member": "AlCl2(NH2)", "ωB97M-V": 504.7, "PBE0-D3(BJ)": 482.8, "r²SCAN-D4": 487.2, "ωB97M(2)": 493.4, "CCSD(T)": 492.2}, {"member": "AlCl3", "ωB97M-V": 487.8, "PBE0-D3(BJ)": 468.3, "r²SCAN-D4": 473.1, "ωB97M(2)": 479.1, "CCSD(T)": 479.2}], "agreement": {"margin": 4.0, "all methods": {"on_each_member's_sign": {"agree": 3, "disagree": 0}, "on_each_pair's_order": {"agree": 3, "disagree": 0}}, "PBE0-D3(BJ) against ωB97M-V": {"on_each_member's_sign": {"agree": 3, "disagree": 0}, "on_each_pair's_order": {"agree": 3, "disagree": 0}, "mean_difference": -21.9, "mean_absolute_difference_as_percent_of_the_mean_size": 4.3, "mean_absolute_difference_in_changes_between_members_as_percent_of_their_mean_size": 14.0}, "r²SCAN-D4 against ωB97M-V": {"on_each_member's_sign": {"agree": 3, "disagree": 0}, "on_each_pair's_order": {"agree": 3, "disagree": 0}, "mean_difference": -17.3, "mean_absolute_difference_as_percent_of_the_mean_size": 3.4, "mean_absolute_difference_in_changes_between_members_as_percent_of_their_mean_size": 14.9}, "ωB97M(2) against ωB97M-V": {"on_each_member's_sign": {"agree": 3, "disagree": 0}, "on_each_pair's_order": {"agree": 3, "disagree": 0}, "mean_difference": -11.3, "mean_absolute_difference_as_percent_of_the_mean_size": 2.2, "mean_absolute_difference_in_changes_between_members_as_percent_of_their_mean_size": 14.9}, "CCSD(T) against ωB97M-V": {"on_each_member's_sign": {"agree": 3, "disagree": 0}, "on_each_pair's_order": {"agree": 3, "disagree": 0}, "mean_difference": -12.4, "mean_absolute_difference_as_percent_of_the_mean_size": 2.5, "mean_absolute_difference_in_changes_between_members_as_percent_of_their_mean_size": 22.2}}}, {"quantity": "the length of the bond that breaks, in Å", "methods_and_checks": ["Relaxed in PBE0-D3(BJ), in the DFT code. On 33 measured gas-phase bond lengths, PBE0-D3(BJ) is off by a mean of 0.009 Å (0.5%), and passes the marks that were set beforehand."], "members": [{"member": "AlCl(NH2)2", "PBE0-D3(BJ)": 2.097}, {"member": "AlCl2(NH2)", "PBE0-D3(BJ)": 2.081}, {"member": "AlCl3", "PBE0-D3(BJ)": 2.068}]}]}